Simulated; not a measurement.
{"formula": "LaNi4Zn2", "space_group": "I4/mmm", "property": "Bader charges", "method": {"name": "r²SCAN, with Bader's analysis of the density", "program": "our DFT code", "known_error": "In our tests on over 100 crystals, our DFT code's and VASP's mean charges of an element differed by 0.01 e in the median, and by about 0.3 e at most, in perchlorates, where our DFT code's match a calculation with all the electrons."}, "notes": ["A Bader charge is not an oxidation state: in a salt it's usually smaller, and in an alloy it also counts how the atoms share the space.", "Our own script averages the atoms' charges, and gives any maximum of the density on a bond between two like atoms of a non-metal or metalloid to those atoms.", "Electrons between the atoms, as in an electride, count as an atom's unless the density has a maximum there."], "values": {"mean_charges_e": {"La": 1.34, "Ni": -0.37, "Zn": 0.06}, "mean_basin_volumes_Å3": {"La": 18.7, "Ni": 13.6, "Zn": 12.9}}, "structure": {"cell": {"a": 6.249, "c": 5.07}, "sites": [["La", "2a", 0, 0, 0], ["Ni", "8h", 0.3079, 0.3079, 0], ["Zn", "4d", 0, 0.5, 0.25]], "relaxed_in": "r²SCAN", "starting_structure": "a calculated one from the Alexandria database"}, "ground_state": {"method": "r²SCAN", "program": "our DFT code", "energy_above_hull_meV_per_atom": 114, "magnetic_order": "none"}, "run_times": {"this_property": ["Our DFT code, r²SCAN single point with Bader charges (7 atoms, 864 k-points): 28 s on 4 vCPUs (Intel Xeon)."]}}